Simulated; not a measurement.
{"subject": "Segregation of C as an interstitial to the (111) twin boundary of NiSi (MnP type)", "series": ["Guests as interstitials at the (111) twin boundary of NiSi (MnP type), in which the guest changes", "C as an interstitial at the grain boundaries of NiSi (MnP type), in which the boundary changes"], "method": "Plane-wave PAW r²SCAN, at a cutoff of 480 eV, with no spin–orbit coupling, zero-point energy or entropy. The periodic cell has 240 sites and one guest for every 1.14 nm² of the boundary, 10.1 Å from its images. Its size is fixed, and its second boundary, whose atoms are held, is 12.7 Å away. The learned potential PET-MAD proposed forms at the boundary from 66 starts. r²SCAN relaxed 6 of those forms, mostly the likeliest to be lowest. The perfect crystal, in a cell of 96 sites, was searched likewise. Throughout, the perfect crystal included, the guest is an added atom. It may prefer another sort of site, which isn't compared here. A guest beside a vacancy wasn't tried, and a large one may lie lower there. Relaxations ran to 0.015 eV/Å, looser than the program's default, on 4 k-points with a Gaussian smearing of 0.25 eV. Each energy is a single point on 21 k-points, at a smearing of 0.15 eV, with a search for lower electronic states, extrapolated to no smearing. In those the program solves a few k-points and interpolates to the rest, which isn't its default, and the search's trials take a coarser mesh. The other cells' meshes are about as dense. The other methods are such single points on r²SCAN's lowest structures, scaled to their own volume of NiSi: PBEsol (390 eV, lengths × 0.9978) and RPBE (390 eV, lengths × 1.0162). Neighbours are an element's atoms up to 1.25 times as far as its nearest. A Bader charge is left out where the program warned that the basins are ill-defined. A segregation energy is a form's energy less that of the guest's lowest form in the perfect crystal, so a negative one means that the boundary binds it. Whether the guest would dissolve or precipitate isn't tested.", "known_errors": "In our tests on 6 cases in conducting compounds, twice the area moved the lowest segregation energy by 0.03 eV on average (3% of the mean size, and at most 0.05 eV), and the change in the work of separation by 0.02 eV on average (2% of the mean size, and at most 0.03 eV). Harder searches on other potentials found a form over 0.05 eV lower, in the bulk or at the boundary, in 1 of 20 random cases, and on the faces in 1 of 20. The wider cells were of NiAl, RuAl and TiN, the searches were in those, ZrN and TaN, and neither had a silicide or an antisite. An added guest in a conducting compound has many forms. ", "lab_check": "Too few measurements could be compared to pass or fail our segregation energies in conducting compounds. Against the only one, a loosely measured free energy in NiAl, r²SCAN bound the guest too strongly, by 438% of the measured size.", "clean_boundary": {"method": "r²SCAN", "crystal": "MnP type", "disorientation_deg": 83.43, "energy_J_m2": 0.748, "excess_volume_A": 0.21, "work_of_separation_J_m2": 3.09, "roomiest_hole_radius_A": 2.15, "roomiest_hole_radius_in_the_bulk_A": 1.93, "repeat_in_coincidence_cells": 1, "found_by": "A search of 1,863 trials on interatomic potentials, ranked by the learned PET-MAD, varied the grains' slide, the boundary's number of atoms and its repeat, at the crystal's composition. r²SCAN relaxed the lowest candidates, and this is the lowest of those that ended soundly, or the simplest that ties with it."}, "in_the_perfect_crystal": [{"form": "interstitial", "r²SCAN": {"nearest_site_of_the_clean_cell_A": 1.54, "guest_to_neighbours_A": {"Si": [1.81, 1.9], "Ni": [1.9, 1.93, 1.99]}, "guest_Voronoi_volume_A3": 8.2, "largest_move_of_the_host_A": 0.4, "guest_Bader_charge_e": -2.1}}, {"form": "near a site of Ni, whose atom it has pushed into a hole", "r²SCAN": {"site_without_the_guest": {"neighbours": "6 Si at a mean 2.34 Å and 4 Ni at a mean 2.67 Å", "Voronoi_volume_A3": 11.5}, "guest_off_that_site_A": 0.79, "guest_to_neighbours_A": {"Si": [1.91, 1.91, 2.12, 2.17], "Ni": [2.02, 2.05]}, "guest_Voronoi_volume_A3": 9.1, "largest_move_of_the_host_but_for_the_pushed_atom_A": 0.27, "guest_Bader_charge_e": -2.26, "above_the_lowest_eV": 0.18}}], "at_the_boundary": [{"form": "interstitial, on the plane", "such_places_per_nm2": 2.63, "r²SCAN": {"nearest_site_of_the_clean_cell_A": 1.8, "guest_to_neighbours_A": {"Si": [1.9, 1.9], "Ni": [1.98, 1.98, 2.02, 2.02]}, "guest_Voronoi_volume_A3": 8.5, "largest_move_of_the_host_A": 0.18, "guest_Bader_charge_e": -1.94, "segregation_energy_eV": -1.7}}, {"form": "interstitial, on the plane", "such_places_per_nm2": 2.63, "r²SCAN": {"nearest_site_of_the_clean_cell_A": 1.05, "guest_to_neighbours_A": {"Si": [1.93, 1.93], "Ni": [1.95, 2.02, 2.02]}, "guest_Voronoi_volume_A3": 9.4, "largest_move_of_the_host_A": 0.9, "guest_Bader_charge_e": -1.79, "segregation_energy_eV": -0.98}}, {"form": "interstitial, 1.4 Å from the plane", "such_places_per_nm2": 5.25, "r²SCAN": {"nearest_site_of_the_clean_cell_A": 1.59, "guest_to_neighbours_A": {"Si": [1.86, 1.89, 2.15], "Ni": [1.94, 1.95, 2.04]}, "guest_Voronoi_volume_A3": 8.7, "largest_move_of_the_host_A": 0.37, "segregation_energy_eV": -0.76}}, {"form": "interstitial, 1.1 Å from the plane", "such_places_per_nm2": 5.25, "r²SCAN": {"nearest_site_of_the_clean_cell_A": 1.59, "guest_to_neighbours_A": {"Si": [1.84, 1.97, 2.19], "Ni": [1.93, 1.94, 1.96]}, "guest_Voronoi_volume_A3": 8.5, "largest_move_of_the_host_A": 0.35, "guest_Bader_charge_e": -2.03, "segregation_energy_eV": -0.61}}, {"form": "interstitial, on the plane", "such_places_per_nm2": 2.63, "r²SCAN": {"nearest_site_of_the_clean_cell_A": 1.75, "guest_to_neighbours_A": {"Ni": [1.87, 1.87, 2.01], "Si": [2.01, 2.01]}, "guest_Voronoi_volume_A3": 9.4, "largest_move_of_the_host_A": 0.16, "guest_Bader_charge_e": -1.55, "segregation_energy_eV": -0.51}}, {"form": "near a site of Ni, whose atom it has pushed into a hole, 1.8 Å from the plane", "such_places_per_nm2": 5.25, "r²SCAN": {"site_without_the_guest": {"neighbours": "5 Si at a mean 2.29 Å and 5 Ni at a mean 2.76 Å", "Voronoi_volume_A3": 11.9}, "guest_off_that_site_A": 0.76, "guest_to_neighbours_A": {"Si": [1.9, 1.91, 2.11, 2.27], "Ni": [1.92, 2.04]}, "guest_Voronoi_volume_A3": 9.1, "largest_move_of_the_host_but_for_the_pushed_atom_A": 0.35, "guest_Bader_charge_e": -2.19, "segregation_energy_eV": -0.47}}], "lowest_form": {"segregation_energy_eV": {"r²SCAN": -1.7, "PBEsol": -1.77, "RPBE": -1.47}, "agreement": "The methods agree on the sign. In r²SCAN, PBEsol and RPBE the boundary binds the guest. They span 0.30 eV, or 17% of the largest."}, "cohesion": {"method": "The cell is parted at the weakest cut that was found for the clean boundary (others may be as weak) by 13 Å of vacuum, with a dipole correction, and relaxed. The change in the work of separation is the guest's energy on the faces less that in its lowest form at the boundary (Rice and Wang's measure), so a positive one strengthens it and a negative one embrittles it. This is ideal brittle parting, with no plasticity, and it matters only as far as the guest gathers there. r²SCAN relaxed 4 of the potential's forms on the faces.", "lab_check": "Too few measurements could be compared to pass or fail our changes to cohesion in conducting compounds. r²SCAN had the right sign for 0 of 2 guests that mechanical tests find to strengthen NiAl's boundaries, or for 2 of 2 with the guest left where the cut finds it. No other compound was checked.", "with_the_guest_in_its_lowest_form_on_or_just_under_either_face": {"form": "added, 0.3 Å beyond the outermost plane of a face that ends in Ni and Si", "r²SCAN": {"guest_to_neighbours_A": {"Si": [1.84, 1.84, 1.87], "Ni": [2.14]}, "largest_move_of_the_host_A": 0.65, "guest_Bader_charge_e": -2.41, "change_in_work_function_eV": -0.07, "segregation_energy_eV": -2.39}, "change_in_work_of_separation_eV_per_guest": {"r²SCAN": -0.7, "PBEsol": -0.41, "RPBE": -0.76}, "at_this_coverage": {"r²SCAN": {"J_m2": -0.1, "percent_of_the_clean_work": -3.2}}, "agreement": "The methods agree on the sign. In r²SCAN, PBEsol and RPBE it lowers the work of separation of the boundary. They span 0.35 eV, or 46% of the largest."}, "with_the_guest_left_where_that_cut_finds_it": {"form": "added, 0.6 Å beneath the outermost plane of a face that ends in Ni and Si, on a site of Si, whose atom it has pushed out", "r²SCAN": {"site_without_the_guest": {"neighbours": "4 Ni at a mean 2.34 Å and 3 Si at a mean 2.75 Å"}, "guest_off_that_site_A": 0.53, "guest_to_neighbours_A": {"Si": [1.87, 2.26], "Ni": [1.99, 2.04, 2.09, 2.16]}, "guest_Voronoi_volume_A3": 9.9, "largest_move_of_the_host_but_for_the_pushed_atom_A": 0.31, "guest_Bader_charge_e": -1.47, "change_in_work_function_eV": 0.11, "segregation_energy_eV": -0.98}, "change_in_work_of_separation_eV_per_guest": {"r²SCAN": 0.71, "PBEsol": 0.86, "RPBE": 0.6}, "at_this_coverage": {"r²SCAN": {"J_m2": 0.1, "percent_of_the_clean_work": 3.2}}, "agreement": "The methods agree on the sign. In r²SCAN, PBEsol and RPBE it raises the work of this parting, which isn't the easiest. They span 0.26 eV, or 30% of the largest."}}, "structure": {"about": "The lowest form at the boundary, relaxed in r²SCAN, in Å, from the guest outwards. The boundary is normal to z.", "cell": [[10.385, 6.233, 0.0], [-7.94, 6.233, 0.0], [0.0, 0.0, 25.423]], "atoms": "C 0.00 0.00 0.00; Si -1.33 -0.31 1.32; Si -1.33 -0.31 -1.32; Ni 0.25 1.49 1.28; Ni 0.25 1.49 -1.28; Ni 1.01 -0.98 -1.45; Ni 1.01 -0.98 1.45; Si 2.53 0.82 -1.33; Si 2.53 0.82 1.33; Ni -3.05 -1.00 0.00; Ni 3.24 -0.97 0.00; Si 0.32 -3.22 -1.13; Si 0.32 -3.22 1.14; Ni -1.11 -2.22 -2.52; Ni -1.11 -2.22 2.52; Si -1.49 3.05 -1.13; Si -1.49 3.05 1.13; Ni 2.33 2.72 0.00; Ni -1.99 1.49 -2.72; Ni -1.98 1.48 2.72; Si 0.31 1.85 -3.49; Si 0.31 1.84 3.49; Si -3.69 0.79 -1.31; Si -3.69 0.79 1.31; Ni -1.97 -3.51 0.00; Si 2.75 -2.53 -1.66; Si 2.75 -2.53 1.66; Si 0.64 -1.45 -3.79; Si 0.64 -1.45 3.79; Si 0.94 3.67 -1.67; Si 0.94 3.67 1.67; Ni 2.03 0.32 3.67; Ni 2.03 0.32 -3.67; Si -1.84 -0.46 -3.91; Si -1.84 -0.47 3.91; Si -3.35 -2.56 -1.68; Si -3.35 -2.56 1.68; Ni -3.81 2.72 0.00; Si 4.93 -0.24 -1.34; Si 4.93 -0.24 1.34; Ni 4.16 1.51 -2.78; Ni 4.16 1.50 2.78; Ni -0.12 0.29 -5.24; Ni -0.12 0.29 5.24; Ni 2.87 -2.22 -4.02; Ni 2.87 -2.23 4.02; Ni 1.39 5.24 0.00; Ni -5.10 -1.02 1.60; Ni -5.10 -1.02 -1.59; Ni -0.14 -4.73 -2.77; Ni -0.14 -4.73 2.77; Ni -4.09 0.33 3.69; Ni -4.09 0.33 -3.68; Ni -3.26 -2.21 -4.01; Ni -3.26 -2.21 4.01; Si 4.62 3.02 -1.13; Si 4.62 3.02 1.14; Si 2.75 2.49 -4.26; Si 2.75 2.49 4.26; Ni 3.16 4.02 -2.49; Ni 3.16 4.02 2.50; Ni 1.03 4.01 -4.01; Ni 1.03 4.01 4.01; Si 4.27 -0.47 -3.90; Si 4.27 -0.48 3.90; Ni -1.10 2.78 -4.99; Ni -1.10 2.78 4.99; Si -1.81 -5.44 -1.30; Si -1.80 -5.44 1.30; Si -1.54 -3.75 -4.27; Si -1.54 -3.75 4.27; Si -3.35 2.48 4.25; Si -3.35 2.48 -4.25; Ni 4.99 -2.22 -2.50; Ni 4.99 -2.22 2.50; Ni 0.73 -3.44 -4.98; Ni 0.73 -3.44 4.99; Ni -5.88 1.50 1.30; Ni -5.88 1.50 -1.30; Si 2.14 0.59 -5.96; Si 2.14 0.59 5.96; Si 0.00 -1.70 -6.39; Si 0.00 -1.70 6.39; Ni -2.26 -0.94 -6.18; Ni -2.26 -0.94 6.18; Ni 6.37 1.48 1.31; Ni 6.37 1.48 -1.30; Si -5.49 -1.46 -3.83; Si -5.49 -1.46 3.83; Si -5.80 1.85 3.51; Si -5.80 1.85 -3.50; Si -1.52 1.23 -6.75; Si -1.52 1.23 6.75; Si -3.97 0.59 -5.97; Si -3.97 0.59 5.97; Si 0.62 3.53 -6.32; Si 0.62 3.53 6.32; Si 2.45 -2.71 -6.32; Si 2.45 -2.71 6.32; Ni 3.85 -0.94 -6.18; Ni 3.85 -0.94 6.18; Ni 7.15 -1.01 -1.57; Ni 7.15 -1.01 1.58; Si -7.31 -0.24 1.33; Si -7.31 -0.23 -1.33; Ni -1.40 -3.47 -6.54; Ni -1.40 -3.47 6.55; Si 6.42 1.85 -3.51; Si 6.42 1.85 3.52; Ni 5.01 2.78 -5.00; Ni 5.01 2.78 5.00; Ni 2.87 2.76 -6.54; Ni 2.87 2.76 6.54; Ni 0.74 1.54 -7.47; Ni 0.74 1.54 7.47; Si -3.66 -2.70 -6.32; Si -3.66 -2.70 6.33; Ni -3.23 2.76 -6.54; Ni -3.23 2.76 6.54; Si 6.73 -1.46 -3.82; Si 6.73 -1.46 3.82; Ni 5.99 0.29 -5.25; Ni 5.99 0.28 5.25; Ni 1.72 -0.96 -7.72; Ni 1.72 -0.96 7.72; Ni -6.23 0.29 -5.24; Ni -6.23 0.29 5.25; Si 4.58 1.23 -6.76; Si 4.58 1.23 6.76; Ni 2.01 5.29 -6.18; Ni 2.01 5.29 6.18; Si 0.31 -5.00 -6.75; Si 0.31 -5.00 6.75; Si -2.13 -0.67 -8.47; Si -2.13 -0.67 8.47; Si -7.95 -0.47 -3.90; Si -7.95 -0.47 3.90; Ni 8.13 0.33 -3.68; Ni 8.13 0.33 3.68; Ni -4.39 -0.96 -7.73; Ni -4.39 -0.96 7.73; Ni -0.41 -2.19 -8.71; Ni -0.41 -2.20 8.71; Si 6.10 -1.71 -6.40; Si 6.10 -1.71 6.40; Si -6.12 -1.70 -6.40; Si -6.12 -1.70 6.41; Si 0.31 -0.03 -9.21; Si 0.31 -0.03 9.21; Ni -1.40 1.49 -9.04; Ni -1.40 1.49 9.04; Ni -5.37 1.53 -7.47; Ni -5.37 1.53 7.47; Ni -0.12 5.27 -7.73; Ni -0.12 5.27 7.73; Si 3.97 -0.67 -8.47; Si 3.97 -0.67 8.47; Si 2.45 2.29 -8.83; Si 2.45 2.29 8.83; Si -0.01 3.28 -8.90; Si -0.01 3.28 8.91; Si 1.82 -2.96 -8.90; Si 1.82 -2.96 8.90; Si -3.66 2.29 -8.82; Si -3.65 2.29 8.82; Si -1.83 -3.94 -8.83; Si -1.83 -3.94 8.83; Ni -2.24 4.04 -8.71; Ni -2.24 4.04 8.71; Si 8.25 0.59 -5.97; Si 8.25 0.59 5.97; Ni 0.42 -4.74 -9.04; Ni 0.42 -4.74 9.04; Ni 6.84 1.54 -7.47; Ni 6.84 1.54 7.48; Ni 2.58 0.32 -9.96; Ni 2.58 0.32 9.96; Ni 4.70 1.49 -9.04; Ni 4.70 1.49 9.05; Si -4.29 -2.96 -8.90; Si -4.29 -2.96 8.91; Ni 3.86 4.04 -8.71; Ni 3.86 4.04 8.71; Ni -3.53 0.32 -9.96; Ni -3.53 0.32 9.96; Ni -2.55 -2.19 -10.23; Ni -2.55 -2.19 10.23; Si -5.80 -0.03 -9.21; Si -5.80 -0.03 9.21; Ni 3.55 -2.19 -10.23; Ni 3.55 -2.19 10.23; Ni 1.72 4.04 -10.23; Ni 1.72 4.04 10.23; Si -0.33 -1.86 -11.06; Si -0.33 -1.86 11.06; Si 6.41 -0.03 -9.21; Si 6.41 -0.03 9.21; Ni 0.35 0.35 -11.41; Ni 0.35 0.35 11.41; Ni -0.43 2.84 -11.16; Ni -0.43 2.84 11.16; Si -1.87 1.04 -11.41; Si -1.87 1.04 11.41; Si 1.79 2.06 -11.38; Si 1.79 2.06 11.38; Ni 1.40 -3.40 -11.16; Ni 1.40 -3.40 11.16; Si 2.08 -1.20 -11.58; Si 2.08 -1.20 11.58; Si -8.24 -0.67 -8.46; Si -8.24 -0.67 8.46; Si 4.24 1.04 -11.41; Si 4.24 1.04 11.41; Si -4.03 -1.20 -11.58; Si -4.03 -1.20 11.58; Si -4.31 2.06 -11.38; Si -4.31 2.06 11.38; Si -2.48 -4.17 -11.38; Si -2.48 -4.17 11.38; Si -0.04 -5.19 -11.41; Si -0.04 -5.19 11.41; Ni -4.70 -3.40 -11.16; Ni -4.70 -3.40 11.16; Si 5.78 -1.86 -11.06; Si 5.78 -1.86 11.06; Si 0.25 5.04 -11.58; Si 0.25 5.04 11.58; Ni -5.76 0.35 -11.41; Ni -5.76 0.35 11.41; Ni -1.73 -0.89 -12.71; Si -6.44 -1.86 -11.06; Si -6.44 -1.86 11.06; Ni 6.46 0.35 -11.41; Ni 6.46 0.35 11.41; Ni -0.79 -3.42 -12.71; Ni 8.69 0.32 -9.96; Ni 8.69 0.32 9.96; Ni -2.62 2.81 -12.71; Ni 4.38 -0.89 -12.71; Ni 3.48 2.81 -12.71; Ni -7.84 -0.89 -12.71"}, "run_times": ["relaxations with the learned potential PET-MAD, which propose the guest's sites, 3 runs (96 to 240 atoms): 139 to 646 s each on 16 vCPUs (AMD EPYC, Intel Xeon).", "r²SCAN relaxation, 6 runs (96 to 97 atoms): 98 to 282 s each on 8 vCPUs (AMD EPYC).", "r²SCAN single point, with a search for lower electronic states, in the DFT code, 3 runs (96 to 97 atoms): 336 to 640 s each on 8 vCPUs (AMD EPYC).", "PBEsol stresses of the perfect crystal, for its lattice, in the DFT code (8 atoms): 54 s on 16 vCPUs (AMD EPYC).", "PBEsol single point, with a search for lower electronic states, in the DFT code, 2 runs (96 to 97 atoms): 244 to 295 s each on 8 vCPUs (AMD EPYC).", "RPBE stresses of the perfect crystal, for its lattice, in the DFT code (8 atoms): 49 s on 16 vCPUs (AMD EPYC).", "RPBE single point, with a search for lower electronic states, in the DFT code, 2 runs (96 to 97 atoms): 205 to 263 s each on 8 vCPUs (AMD EPYC).", "r²SCAN relaxation, 8 runs (240 to 241 atoms): 13 to 25 s each on one H200.", "r²SCAN relaxation, 8 runs (240 to 241 atoms): 231 to 420 s each on 16 vCPUs (AMD EPYC, Intel Xeon).", "r²SCAN single point, with a search for lower electronic states, in the DFT code (240 atoms): 59 s on one H100.", "r²SCAN single point, with a search for lower electronic states, in the DFT code, 6 runs (241 atoms): 806 to 1,088 s each on 32 vCPUs (AMD EPYC).", "PBEsol single point, with a search for lower electronic states, in the DFT code, 2 runs (240 to 241 atoms): 796 to 853 s each on 16 vCPUs (AMD EPYC).", "RPBE single point, with a search for lower electronic states, in the DFT code, 2 runs (240 to 241 atoms): 778 to 970 s each on 16 vCPUs (AMD EPYC, Intel Xeon).", "r²SCAN single point, with a search for lower electronic states, in the DFT code, 3 runs (240 to 241 atoms): 107 to 120 s each on one H200.", "PBEsol single point, with a search for lower electronic states, in the DFT code, 3 runs (240 to 241 atoms): 43 to 50 s each on one H200.", "RPBE single point, with a search for lower electronic states, in the DFT code, 3 runs (240 to 241 atoms): 46 to 53 s each on one H200."]}